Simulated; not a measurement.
{"formula": "CuPdIrS4", "space_group": "Imma", "property": "plasma frequency and Fermi velocity", "method": {"name": "r²SCAN", "program": "The DFT code and BoltzTraP2 26.3.1", "known_error": "In our tests on 28 metals, its plasma frequencies missed the measured ones by 13% in the median and were mostly too high, most of all in the magnets Fe and FeSn, at 1.7 and 2.6 times the measured."}, "notes": ["BoltzTraP2 interpolated the bands from 2471 irreducible k-points. The sums over the Fermi surface are at 300 K, without spin–orbit coupling. The plasma frequency is Drude's, unscreened. All electrons are taken to have one mean free path λ, which isn't calculated. Correlations that make electrons heavier are left out.", "The remaining notes are on the crystal's structure and ground state.", "r²SCAN puts Cu's and Ag's filled d levels too high, so such a compound's gap is typically 0.6 to 1.1 eV too narrow, and can close."], "caution": "Some of these results are doubtful; see the notes after them.", "structure": {"cell": {"a": 6.979, "b": 7.039, "c": 9.87}, "sites": [["Cu", "4e", 0, 0.25, 0.6256], ["Pd", "4c", 0.25, 0.25, 0.25], ["Ir", "4a", 0, 0, 0], ["S", "8h", 0, 0.0157, 0.2396], ["S", "8i", 0.2273, 0.25, 0.0066]], "relaxed_in": "r²SCAN", "starting_structure": "a calculated one from the Alexandria database"}, "values": {"plasma_frequency_eV": 0.83, "rms_fermi_velocity_1e5_m_per_s": 2.03, "resistivity_times_mean_free_path_1e-16_ohm_m2": 160, "lowest_plasma_frequency_eV": 0.81, "highest_plasma_frequency_eV": 0.86, "resistivity_times_mean_free_path_along_best_axis_1e-16_ohm_m2": 136, "resistivity_times_mean_free_path_along_worst_axis_1e-16_ohm_m2": 180}, "ground_state": {"method": "r²SCAN", "program": "dft", "energy_above_hull_meV_per_atom": 25, "magnetic_order": "none"}, "notes_on_the_results": {"notes": ["The plasma frequency is 0.86 eV along c, 0.81 along b and 0.81 along a, with a root mean square of 0.83. On their own k-mesh, these sums have 0.11 states per eV and atom at the Fermi level.", "The resistivity times λ is 136 × 10⁻¹⁶ Ω m² along c, 171 along b and 180 along a, with a harmonic mean of 160.", "In this method it has few carriers, whose number rests on a slight overlap of the bands, so these figures are only rough."]}, "run_times": {"this_property": ["r²SCAN single point with band energies, 11 runs (14 atoms, 192 k-points): from 11 s (bands at 58 k-points) to 47 s (bands at 1,000 k-points) on 16 vCPUs (AMD EPYC), summing to 4.7 min.", "BoltzTraP2, band interpolation and Boltzmann transport, 5 runs (14 atoms, 5 bands): from 2 s (171 irreducible k-points) to 27 s (2,471 irreducible k-points) on 4 vCPUs (Intel Xeon), summing to 41 s.", "Together these used 77 vCPU-minutes."]}}